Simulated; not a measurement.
{"formula": "Cs2Cu3PdF12", "space_group": "R-3m", "property": "effective masses", "method": {"name": "r²SCAN without spin–orbit coupling or phonons, as the bare bands' conductivity masses, averaged over each edge's carriers at 300 K", "program": "The DFT code and BoltzTraP2 26.3.1"}, "notes": ["A carrier's mass is the harmonic mean over directions.", "The distance to the next band is the least at one k-point, among the states within 0.1 eV of the edge.", "The masses are averaged over magnetic domains.", "A density-of-states mass is that of one band with both spins which would hold as many carriers.", "The moments are held in their order, which a real crystal may have lost at 300 K. Another order, even of nearly the same energy, can halve or double a heavy mass.", "Coordinates of k are in the reciprocal axes of the conventional cell.", "The remaining notes are on the crystal's structure and ground state.", "r²SCAN can choose the wrong magnetic order, or give one to a crystal that really has none."], "caution": "Some of these results are doubtful; see the notes after them.", "structure": {"cell": {"a": 7.083, "c": 19.633}, "sites": [["Cs", "6c", 0, 0, 0.3866], ["Cu", "9d", 0.5, 0, 0.5], ["Pd", "3a", 0, 0, 0], ["F", "18h", 0.1299, 0.8701, 0.1856], ["F", "18h", 0.1305, 0.8695, 0.9444]], "relaxed_in": "r²SCAN", "starting_structure": "a calculated one from the Alexandria database"}, "values": {"electron_mass_mₑ": 3.3, "electron_masses_by_direction_mₑ": {"in the ab plane": 2.5, "along c": 8.5}, "electron_density_of_states_mass_mₑ": 2.9, "effective_density_of_conduction_states_at_300_K_per_cm3": 1.2e+20, "conduction_bottom_at": "Γ", "distance_to_the_next_conduction_band_of_its_spin_eV": 0.06, "distance_to_the_conduction_bottom_of_the_other_spin_eV": 0.2, "hole_mass_mₑ": 4.1, "hole_masses_by_direction_mₑ": {"in the ab plane": 8.6, "along c": 2.0}, "hole_density_of_states_mass_mₑ": 5.2, "effective_density_of_valence_states_at_300_K_per_cm3": 3e+20, "valence_top_at": "zone-boundary point k = (0, 0, 1.5)", "distance_to_the_next_valence_band_of_its_spin_eV": 0.01, "distance_to_the_valence_top_of_the_other_spin_eV": 0.03}, "ground_state": {"method": "r²SCAN", "program": "dft", "energy_above_hull_meV_per_atom": 0, "magnetic_order": "ferrimagnetic", "kind_of_order_is_decided_in_this_method": false}, "notes_on_the_results": {"notes": ["HSE06 puts the conduction bottom at zone-boundary point k = (0, 0, 1.5), so the electrons' masses may differ from these.", "The gap of these bands, 1.03 eV, is well under HSE06's, 2.99, but HSE06 can overstate the gaps of such compounds, so either may be the nearer.", "The remaining notes are on the crystal's structure and ground state.", "The magnetic order is undecided, since the lowest states are too close to rank with confidence.", "The gap depends on the order: in r²SCAN and on the same k-points, another state, with opposed spins and no net moment, has a gap that is 0.17 eV wider.", "In its magnetic order, a distortion shifts atoms by up to 0.02 Å, which is averaged out in the structure that is given.", "Without a U, the gap in r²SCAN of a compound with moments on an open d shell can be several times too narrow."], "on_the_method": {"known_error": "We have no test on magnets or on bands as narrow as its electrons' and holes', whose masses depend strongly on the functional, and whose real carriers often hop as small polarons."}}, "run_times": {"this_property": ["r²SCAN single point with band energies, 5 runs (18 atoms, 200 k-points, spin-polarised): from 26 s (bands at 57 k-points) to 60 s (bands at 291 k-points) on 16 vCPUs (Intel Xeon), summing to 4.0 min.", "BoltzTraP2, band interpolation and Boltzmann transport (18 atoms, 8 bands, 569 irreducible k-points): 4 s on 4 vCPUs (AMD EPYC).", "Together these used 65 vCPU-minutes."]}}